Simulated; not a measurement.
{"formula": "Sr4Zn3Sb8", "space_group": "I-42m", "property": "electric field gradients and quadrupole couplings", "method": {"name": "r²SCAN+rVV10", "program": "dft", "known_error": "In our tests on 74 crystals, 83 quadrupole couplings of various elements lay typically 10% from the measured ones, and within 25% four times in five, though small ones can be far off."}, "notes": ["The gradients are for atoms at rest. Vzz is the tensor's principal value of largest size. A coupling is the size of eQVzz/h, for the isotope's tabulated quadrupole moment Q (Stone, IAEA, INDC(NDS)-0833, 2021). A site's number counts its element's sites in the structure's order.", "Spin–orbit coupling is left out, which can move the gradients at and beside Sb. In our tests it moved some heavy elements' by next to nothing, and Bi's in Bi₂Se₃ by over half."], "caution": "Some of these results are doubtful; see the notes after them.", "structure": {"cell": {"a": 6.158, "c": 22.743}, "sites": [["Sr", "8i", 0.2463, 0.2463, 0.127], ["Zn", "2a", 0, 0, 0], ["Zn", "4c", 0, 0.5, 0], ["Sb", "4d", 0, 0.5, 0.25], ["Sb", "4e", 0, 0, 0.2512], ["Sb", "8i", 0.2455, 0.2455, 0.4305]], "relaxed_in": "r²SCAN+rVV10", "starting_structure": "a calculated one, made by putting other elements into a structure from the Materials Project or the Crystallography Open Database and relaxing it with the learned potential PET-OMat"}, "values": {"sites": {"Sr": {"Vzz_1e21_V_per_m2": 1.6, "asymmetry": 0.87, "isotope": "87Sr", "quadrupole_coupling_size_MHz": 11.8, "highest_NQR_line_MHz": 1.84}, "Zn1": {"Vzz_1e21_V_per_m2": -1.66, "asymmetry": 0.0, "isotope": "67Zn", "quadrupole_coupling_size_MHz": 4.89, "highest_NQR_line_MHz": 1.47}, "Zn2": {"Vzz_1e21_V_per_m2": 1.48, "asymmetry": 0.79, "isotope": "67Zn", "quadrupole_coupling_size_MHz": 4.36, "highest_NQR_line_MHz": 1.19}, "Sb1": {"Vzz_1e21_V_per_m2": -39.8, "asymmetry": 0.0, "Vzz_axis": "along c", "isotope": "121Sb", "quadrupole_coupling_size_MHz": 522, "highest_NQR_line_MHz": 157}, "Sb2": {"Vzz_1e21_V_per_m2": -40.9, "asymmetry": 0.0, "Vzz_axis": "along c", "isotope": "121Sb", "quadrupole_coupling_size_MHz": 537, "highest_NQR_line_MHz": 161}, "Sb3": {"Vzz_1e21_V_per_m2": -7.77, "asymmetry": 0.01, "Vzz_axis": "at 66° to its shortest bond (to Zn)", "isotope": "121Sb", "quadrupole_coupling_size_MHz": 102, "highest_NQR_line_MHz": 30.6}}}, "ground_state": {"method": "r²SCAN+rVV10", "program": "dft", "energy_above_hull_meV_per_atom": 43, "magnetic_order": "none"}, "notes_on_the_results": {"notes": ["By Löwdin's projections, Sb1's p orbital along the axis of Vzz holds 1.42 electrons, and the two across it 0.98 each on average; Sb2's p orbital along the axis of Vzz holds 1.42 electrons, and the two across it 0.97 each on average; Sb3's p orbital along the axis of Vzz holds 1.40 electrons, and the two across it 1.38 each on average. These counts move charge from anions to cations, so they compare only between sites with like neighbours, and to about 0.03 electron. In our tests such counts followed large changes of a gradient, but not always those of about 10%.", "At Sr, Zn1 and Zn2, a coarser mesh of k-points may change the gradient by up to a quarter, or by 0.04 × 10²¹ V/m² where it is small.", "Where the asymmetry is near 1, Vzz's sign and axis say little."]}, "run_times": {"this_property": ["r²SCAN+rVV10 single point with electric field gradients, 2 runs (15 atoms): 34 s (243 k-points) and 40 s (512 k-points) on 16 vCPUs (AMD EPYC).", "r²SCAN+rVV10 single point (15 atoms, 243 k-points): 29 s on 16 vCPUs (AMD EPYC).", "Together these used 27 vCPU-minutes."]}}